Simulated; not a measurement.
{"formula": "Sr2HfSe4", "space_group": "Pbam", "property": "orbital make-up of the electronic states", "method": {"name": "r²SCAN+rVV10, with Löwdin's projections of the states", "program": "our DFT code", "known_error": "In our tests on 61 crystals, our DFT code and VASP agreed within 0.05 eV on a centre and 1 point on a share nine times in ten, but another choice of orbitals often changes a share by 10 to 60% of itself, and typically moves a centre by 0.1 eV, or by 0.3 for an early metal's d and 0.7 for a metal's p."}, "notes": ["Our DFT code projects the states on free atoms' orbitals, made orthogonal by Löwdin's method, and our own script averages over energy, so counts and shares are approximate.", "A shell's centre is the mean energy of the middle 80% of its filled states, over all its element's atoms, and its marks are the means around their 10% and 90% points. Its count includes its share of the bonds, so a formally empty shell has one too.", "Energies are from the valence-band top, and states are counted down to −17 eV. A shell may have gaps between its marks, so its centre is a mean and needn't be a level. Weight in a distant band can pull a mark far out, and the centre too.", "The shares of the highest filled and the lowest empty state are means over any states that are degenerate with them. Those within 0.3 eV can differ, since a flatter band nearby can outweigh that state.", "The rest of the states lies in shells that aren't named, such as most elements' outer s, or in no orbital, as between the atoms. Most metals' empty p shells aren't projected on, so their neighbours' counts and shares take in part of that weight.", "The empty d shell of Sr is projected on for the shares, and not for the counts.", "The d shell of Sr is wide enough to take in part of the neighbours' states, so its weight in the filled states can be too high.", "These states are calculated without spin–orbit coupling, which would split Hf 5d and Se 4p.", "The remaining notes are on the crystal's structure and ground state.", "The gap in r²SCAN+rVV10 is typically 20 to 30% too narrow, by our tests."], "values": {"filled_shells": {"Hf 5d": {"electrons_per_atom": 2.5, "centre_eV": null, "lower_mark_eV": null, "upper_mark_eV": -1.7}, "Se 4p": {"electrons_per_atom": 5.0, "centre_eV": -2.1, "lower_mark_eV": -3.6, "upper_mark_eV": -0.8}}, "shares_within_0.3_eV_of_the_valence_band_top_percent": {"Se 4p": 94, "Sr 4d": 2, "Hf 5d": 1, "the rest": 2}, "shares_within_0.3_eV_of_the_conduction_band_bottom_percent": {"Hf 5d": 77, "Se 4p": 6, "Sr 4d": 5, "the rest": 11}, "shares_of_the_highest_filled_state_percent": {"Se 4p": 97, "Sr 4d": 1, "the rest": 2}, "shares_of_the_lowest_empty_state_percent": {"Hf 5d": 72, "Sr 4d": 13, "Se 4p": 3, "the rest": 12}}, "structure": {"cell": {"a": 7.635, "b": 12.355, "c": 4.138}, "sites": [["Sr", "4g", 0.0924, 0.3196, 0], ["Hf", "2b", 0, 0, 0.5], ["Se", "4g", 0.2235, 0.051, 0], ["Se", "4h", 0.1213, 0.8011, 0.5]], "relaxed_in": "r²SCAN+rVV10", "starting_structure": "a calculated one from the Alexandria database"}, "ground_state": {"method": "r²SCAN+rVV10", "program": "our DFT code", "energy_above_hull_meV_per_atom": 39, "magnetic_order": "none"}, "notes_on_the_results": {"notes": ["Part of Hf 5d lies far down, among the s bands, which pull its lower mark down to −10.2 eV, and can pull its centre too, which comes out at −3.26 eV, so neither is given as a value."]}, "run_times": {"this_property": ["Our DFT code, r²SCAN+rVV10 single point with density of states, 2 runs (14 atoms, 72 k-points, 560-point k-mesh for the density of states): 44 to 45 s each on 16 vCPUs (AMD EPYC).", "Of these, the runs added for the analysis of the shells (methods run: r²SCAN+rVV10) used 12 vCPU-minutes.", "Of these, the runs added for the analysis of the band edges (methods run: r²SCAN+rVV10) used 12 vCPU-minutes.", "A calculation may also rest on runs that weren't added for it."]}}